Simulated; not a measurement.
{"formula": "CuGa2AsTe2", "space_group": "I-4m2", "property": "Seebeck coefficient against doping and temperature", "of": {"carriers": "holes"}, "method": {"name": "Boltzmann equation at a constant relaxation time, on r²SCAN's bands with spin–orbit coupling and without rVV10", "program": "The DFT code and BoltzTraP2 26.3.1", "known_error": "In our tests on 18 doped crystals with gaps under 1 eV in r²SCAN, it missed 76 measured coefficients by 24 μV/K in the median, and nine in ten by under 100. Our checks add no k-points between the lines that a note describes, so a value can occasionally be off by several times what they show, above all where many bands cross near an edge, as in a supercell."}, "notes": ["The undoped values hang on the gap, and the coefficient above all on the assumption that electrons and holes have the same relaxation time. At 300 K they hold only for a perfect crystal, since a real one's defects can outnumber so few carriers.", "Each mass is that of one parabolic band with as many holes and the same conductivity or Seebeck coefficient. Those are of the holes alone, and count the undoped crystal's own among them.", "The values without an axis are for grains of all orientations side by side.", "While one sign of carrier conducts, the coefficient depends on how the relaxation time changes with energy, and not on its length. The second set of values has scattering in proportion to the density of states, which in doped crystals missed measurements by more, nearly always falling short, and sometimes had the wrong sign.", "Doping only moves the Fermi level in the static crystal's bands, which is crude at 10²¹ per cm³. Phonon drag and polarons are left out, and whether the crystal can be so doped or so heated isn't calculated.", "The remaining notes are on the crystal's structure and ground state.", "The ground state's two gaps alone don't show whether spin–orbit coupling has inverted the bands.", "r²SCAN+rVV10 puts Cu's and Ag's filled d levels too high, so such a compound's gap is typically 0.6 to 1.1 eV too narrow, and can close.", "With spin–orbit coupling a gap in r²SCAN+rVV10 is usually too narrow, unless the bands are inverted, so it needn't be nearer the real one than the gap without."], "caution": "Some of these results are doubtful; see the notes after them.", "values": {"net_doping_per_cm3": [1e+18, 1e+19, 1e+20, 1e+21], "seebeck_coefficient_microvolt_per_K": {"300 K": [359, 204, 99, 41], "600 K": [98, 326, 176, 82], "900 K": [-151, 140, 237, 116]}, "seebeck_coefficient_with_scattering_by_density_of_states_microvolt_per_K": {"300 K": [226, 75, 43, -10], "600 K": [-247, null, 78, 2], "900 K": [-174, -148, 86, 27]}, "seebeck_coefficient_by_axis_microvolt_per_K": {"a": {"300 K": [348, 197, 99, 46], "600 K": [104, 326, 180, 93], "900 K": [-148, 147, 246, 128]}, "c": {"300 K": [null, 222, 97, 25], "600 K": [83, 327, 167, 45], "900 K": [-159, 119, 213, 68]}}, "conductivity_over_relaxation_time_1e18_per_ohm_m_s": {"300 K": [0.081, 0.69, 5.7, 42], "600 K": [0.12, 0.6, 5.4, 40], "900 K": [0.84, 0.86, 4.9, 37]}, "conductivity_over_relaxation_time_by_axis_1e18_per_ohm_m_s": {"a": {"300 K": [0.094, 0.77, 6.2, 48], "600 K": [0.13, 0.66, 5.9, 47], "900 K": [0.92, 0.95, 5.5, 45]}, "c": {"300 K": [null, 0.54, 4.9, 30], "600 K": [0.1, 0.48, 4.4, 26], "900 K": [0.68, 0.67, 3.7, 22]}}, "undoped_seebeck_coefficient_microvolt_per_K": {"300 K": -363, "600 K": -230, "900 K": -183}, "undoped_seebeck_coefficient_with_scattering_by_density_of_states_microvolt_per_K": {"300 K": -478, "600 K": -248, "900 K": -171}, "undoped_seebeck_coefficient_by_axis_microvolt_per_K": {"a": {"300 K": -344, "600 K": -228, "900 K": -181}, "c": {"300 K": null, "600 K": -237, "900 K": -189}}, "undoped_conductivity_over_relaxation_time_1e18_per_ohm_m_s": {"300 K": null, "600 K": 0.14, "900 K": 0.88}, "undoped_conductivity_over_relaxation_time_by_axis_1e18_per_ohm_m_s": {"a": {"300 K": 0.0029, "600 K": 0.15, "900 K": 0.97}, "c": {"300 K": null, "600 K": 0.12, "900 K": 0.71}}, "undoped_carriers_of_each_sign_per_cm3": {"300 K": 5200000000000000.0, "600 K": 5.4e+17, "900 K": 4.5e+18}, "fermi_level_below_the_valence_band_top_eV": {"300 K": [-0.03, 0.04, 0.15, 0.4], "600 K": [-0.14, -0.03, 0.12, 0.38], "900 K": [-0.18, -0.12, 0.07, 0.35]}, "conductivity_mass_in_electron_masses": {"300 K": [0.35, 0.41, 0.49, 0.67], "600 K": [0.46, 0.48, 0.52, 0.71], "900 K": [0.54, 0.55, 0.58, 0.75]}, "seebeck_mass_in_electron_masses": {"300 K": [0.35, 0.46, 0.76, 1.4], "600 K": [0.65, 0.68, 0.84, 1.4], "900 K": [0.88, 0.89, 0.98, 1.4]}, "highest_power_factor_over_relaxation_time_1e10_W_per_m_K2_s": {"300 K": 7.1, "600 K": 27, "900 K": 51}, "doping_at_that_power_factor_per_cm3": {"300 K": 1e+21, "600 K": 1e+21, "900 K": 1e+21}, "seebeck_coefficient_at_that_power_factor_microvolt_per_K": {"300 K": 41, "600 K": 82, "900 K": 116}, "with_a_coefficient_of_at_least_100_microvolt_per_K": {"highest_power_factor_over_relaxation_time_1e10_W_per_m_K2_s": {"300 K": 5.6, "600 K": 23}, "doping_at_that_power_factor_per_cm3": {"300 K": 1e+20, "600 K": 5e+20}, "seebeck_coefficient_at_that_power_factor_microvolt_per_K": {"300 K": 100, "600 K": 100}}, "gap_of_these_bands_eV": 0.28}, "structure": {"cell": {"a": 4.141, "c": 17.755}, "sites": [["Cu", "2a", 0, 0, 0], ["Ga", "4e", 0, 0, 0.3266], ["As", "2c", 0, 0.5, 0.25], ["Te", "4f", 0, 0.5, 0.582]], "relaxed_in": "r²SCAN+rVV10", "starting_structure": "a calculated one, made by putting other elements into a structure from the Materials Project or the Crystallography Open Database and relaxing it with the learned potential PET-OMat"}, "ground_state": {"method": "r²SCAN+rVV10", "program": "dft", "energy_above_hull_meV_per_atom": 17, "magnetic_order": "none"}, "notes_on_the_results": {"notes": ["The undoped crystal's own electrons and holes change the coefficient by 10 μV/K or more up to 10¹⁹ per cm³ at 600 K and up to 10¹⁹ at 900 K, and the second set's often at heavier doping and lower temperature too. Those values, of which some even have their sign reversed, hang on the gap, and on giving electrons and holes the same relaxation time. r²SCAN usually makes a gap too narrow. HSE06 gives these bands a gap of 0.77 eV.", "The bands have a gap of 0.28 eV, against a gap of 0.42 eV without spin–orbit coupling.", "Within 0.3 eV of their top, the valence bands have maxima at Γ (one valley) and at Γ (one valley, 0.11 eV lower).", "The sums count the calculated bands' states within 1.2 eV of the band edges, with BoltzTraP2's limit on the Fermi function's argument (fd._FD_XMAX) set to 60. For the second set, our script finds the mean squared velocity at each energy in bins of 0.005 meV, on up to eight randomly shifted k-meshes.", "BoltzTraP2 interpolated the bands from 417 k-points that symmetry leaves distinct, and misses further points near the edges by about 1 meV. The crystal's lattice planes lie up to 8.9 Å apart, so each k-point near a band edge was put on a line of 12 across the zone, at right angles to those planes. As a check, the sums were repeated with lines of half as many, and with a Fourier series that is smoother from one line to the next, and on a coarser mesh of the interpolated bands, each time with other random shifts. That changes the given tables of Seebeck coefficients and conductivities by 5% or less, with a coefficient's size taken as at least 86 μV/K and at most 500. Any that it changes by over 5%, or doesn't give, is null, as is an axis's coefficient wherever its conductivity is. So is any mass or power factor that rests on one, or itself changes by over 10%, or whose best doping isn't settled.", "The highest power factor is sought among the dopings of 10¹⁷ to 10²¹ per cm³ that give the coefficient the carriers' own sign, and leave the Fermi level within 0.5 eV of the gap. At 300, 600 and 900 K it is still rising at one of those limits. At 300 and 600 K its coefficient is under 100 μV/K in size, so the carriers' own conduction of heat would leave a poor thermoelectric."]}, "run_times": {"this_property": ["r²SCAN single point, 2 runs (6 atoms): 8 s (64 k-points) and 9 s (243 k-points) on 4 vCPUs (AMD EPYC).", "r²SCAN single point with band energies, 2 runs (6 atoms, 144 k-points): 13 s (bands at 13 k-points) and 16 s (bands at 87 k-points) on 4 vCPUs (AMD EPYC).", "r²SCAN+SOC single point with band energies, 3 runs (6 atoms, 147 k-points): from 23 s (bands at 30 k-points) to 45 s (bands at 79 k-points) on 16 vCPUs (Intel Xeon), summing to 1.7 min.", "r²SCAN+SOC single point with band energies (6 atoms, 147 k-points, bands at 12 k-points): 47 s on 4 vCPUs (Intel Xeon).", "r²SCAN+SOC single point with band energies (6 atoms, 147 k-points, bands at 247 k-points): 5.0 min on 4 vCPUs (Intel Xeon).", "BoltzTraP2, band interpolation and Boltzmann transport, 4 runs (6 atoms, 12 bands): from 22 s to 48 s (both of those: 417 irreducible k-points) on 4 vCPUs, summing to 2.3 min.", "BoltzTraP2, band interpolation and search for valleys (6 atoms, 12 bands, 176 irreducible k-points): 7 s on 4 vCPUs (AMD EPYC).", "Together these used 63 vCPU-minutes."]}}